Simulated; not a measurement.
{"formula": "Mg3TeO6", "space_group": "R-3", "property": "point defect", "of": {"defect": "F on O's site", "site": ["O", "18f", 0.0291, 0.2017, 0.4006]}, "method": {"name": "HSE06 supercell at one k-point, with the atoms held where r²SCAN left them after a search in PBEsol, and corrected for its size", "program": "VASP 6.6.1, with our DFT code for the band gap and the permittivities, and pydefect 0.10.1 for the correction", "known_error": "Twenty donors' levels were 0.13 eV from measured ones on average, but the eight deeper than 0.1 eV were 0.3 off and the worst 1.2."}, "notes": ["Charges from +1 to −1 were calculated, in a supercell of 80 atoms whose images lie 10.3 Å apart. There, at one mean-value k-point, away from Γ, VASP relaxed twelve defect structures with PBEsol, and then, with r²SCAN, the best at each charge that the defect held. A relaxation stops, often at its first step in the second functional, once it is predicted to gain under 4 meV more in the first or 8 meV in the second, and that gain is counted. One that runs out of steps may have up to 50 meV left. The size correction (after Kumagai and Oba) uses a static permittivity of 7.6 to 9.2 by axis. Of two sites it is on the one that is lowest at a charge of +1, by 0.19 eV in PBEsol. Its other charges were started only there, and on another site its levels may differ.", "VASP then ran HSE06 on three of the defect's structures and on the perfect cell, with the atoms held. Those are the states that were stable in r²SCAN or might become so, and the hybrid hasn't tested any other charge. The valence-band top is the perfect cell's highest level, moved by r²SCAN's step from its k-point to the true top, and the gap of 5.1 eV is HSE06's by our DFT code. These values leave out spin–orbit coupling, which hardly changes the ground state's gap.", "Only the nearest neighbours are listed, so longer bonds may be left out.", "The remaining notes are on the crystal's structure and ground state.", "The gap in r²SCAN is typically 20 to 30% too narrow, by our tests."], "caution": "Some of these results are doubtful; see the notes after them.", "values": {"host_band_gap_eV": 5.1, "stable_charges": [1, -1], "further_charges_may_be_stable": true, "transition_levels": [{"charges": "+1/-1", "above_valence_band_eV": 3.8, "below_conduction_band_eV": 1.3}]}, "structure": {"cell": {"a": 8.6, "c": 10.323}, "sites": [["Mg", "18f", 0.0404, 0.2654, 0.2111], ["Te", "3a", 0, 0, 0], ["Te", "3b", 0, 0, 0.5], ["O", "18f", 0.025, 0.1857, 0.8844], ["O", "18f", 0.0291, 0.2017, 0.4006]], "relaxed_in": "r²SCAN", "starting_structure": "a calculated one from the Materials Project"}, "ground_state": {"method": "r²SCAN", "program": "our DFT code", "energy_above_hull_meV_per_atom": 0, "magnetic_order": "none"}, "notes_on_the_results": {"notes": ["As the Fermi level rises through the gap, the defect's charge goes from +1 to −1. (+1/−1) lies 3.80 eV above the valence-band top and 1.30 eV below the conduction-band bottom. It takes more than one electron at once, but there the charge 0 lies 0.04 eV higher, so near that a negative U isn't shown.", "Counting from the valence-band top, the study from r²SCAN's energies, in the same gap, has (+1/−1) at 3.84 eV.", "At a charge of +1, it has 3 Mg at 2.07 to 2.45 Å and 1 Te at 2.12 Å, where O had 1 Te at 1.92 Å and 3 Mg at 2.02 to 2.27 Å. At a charge of −1, it has 3 Mg at 1.94 to 2.15 Å, where O had 1 Te at 1.92 Å and 3 Mg at 2.02 to 2.27 Å (of which 1 Te is now 2.64 Å away), and lies 0.8 Å off the site.", "HSE06 often makes so wide a gap too narrow, by a few tenths of an eV or, in the widest, by over 2 eV, so levels may lie further from one edge or both than is given, and one just inside the true gap may be missed.", "The remaining notes are on the crystal's structure and ground state.", "Learned potentials relaxed some other structures of this formula and put them higher, and DFT didn't calculate them, so one may still be lower."]}, "run_times": {"this_property": ["Our DFT code, r²SCAN single point (20 atoms, 54 k-points): 5 s on 4 vCPUs (AMD EPYC 9R45).", "Our DFT code, HSE06 single point with band energies (20 atoms, 3×3×3 k-mesh, bands at 2 k-points): 34 s on 16 vCPUs (AMD EPYC).", "Our DFT code, r²SCAN single point with band energies (20 atoms, 108 k-points, bands at 4 k-points): 10 s on 4 vCPUs (AMD EPYC).", "Our DFT code, r²SCAN DFPT Γ-point phonons, permittivity and Born charges with their ground state (20 atoms, 54 k-points, further k-points of its own for the field's response): 30 s on 16 vCPUs (AMD EPYC).", "pydefect, finite-size charge corrections, 13 runs: 2 to 4 s each on 4 vCPUs (AMD EPYC), summing to 31 s.", "Its runs, timed or not, include those on the perfect crystal, and the semilocal search for the defect's structures."]}}